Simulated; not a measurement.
{"formula": "Zn2SnO4", "space_group": "P4_122", "property": "a dopant's or impurity's charge states, levels and formation energy", "of": {"defect": "Ag on Sn's site"}, "series": ["Guests on Sn's site in Zn2SnO4 (P4_122)", "Ag on Sn's site in different crystals"], "results": {"r²SCAN": {"method": {"name": "r²SCAN supercell at one k-point, searched from several starting structures in PBEsol, corrected for its size, and set against HSE06's band edges, with the energies of the states that are stable or nearly so from a larger supercell of 280 atoms", "program": "VASP 6.6.1 for the supercells and the alignment of the band edges, and our DFT code for the host's permittivities, gap in HSE06 and competing phases, with our own scripts for the search, the relaxations and the size correction", "known_error": "As it's run here, against 33 measured levels of 4d and 5d metals on a site (21 in Si or Ge), this method was 0.18 eV off on average, or 14% of the gap (35% at worst), and mostly too high, where guessing mid-gap is 26% off. Any that it didn't find in the gap (5) count as at its edge. That passed our mark. The tests of the method as it's run here weren't blind: the calculation, and our rules for which values count, were refined after results on those cases had been seen, though nothing was fitted to them. Formation energies were checked only for 8 interstitial 3d metals in Si, and were 0.43 eV (16%) from measured ones on average, and mostly too low.", "formation_energies": "They are VASP's, all raised by 0.05 eV, which is our DFT code's difference from it on single points at a charge of 0, each with its own elements. That is because VASP's PAW files here are lighter."}, "values": {"host_band_gap_in_HSE06_eV": 3.27, "stable_charges": [1, 0, -1, -2], "transition_levels": [{"charges": "+1/0", "above_valence_band_eV": 1.27, "below_conduction_band_eV": 2.0}, {"charges": "0/-1", "above_valence_band_eV": 1.9, "below_conduction_band_eV": 1.37}, {"charges": "-1/-2", "above_valence_band_eV": 2.95, "below_conduction_band_eV": 0.32}], "formation_energy_with_fermi_level_at_valence_band_top_eV": {"+1": 1.69, "0": 2.96, "-1": 4.86, "-2": 7.81, "-3": 11.72}, "formation_energy_with_fermi_level_in_mid_gap_eV": 2.96, "growth_for_these_energies": {"favours_the_defect": "most", "chemical_potentials_from_elements_at_0_K_eV": {"Ag": 0.0, "Sn": -3.41}, "in_equilibrium_with": ["the phases into which the crystal would decompose, in its place", "elemental Ag", "O₂ gas at 1000 K and 1 bar", "solid SnO₂ from the Materials Project"]}, "unpaired_electrons": {"+1": 0, "0": 1, "-1": 2, "-2": 1}, "capture_of_a_carrier": {"charge_before": -1, "captures": "hole", "zero_phonon_line_eV": 1.9, "relaxation_energy_eV": 0.68, "mean_phonon_energy_meV": null, "huang_rhys_factor": null, "classical_barrier_to_nonradiative_capture_eV": 0.55, "emission_peak_if_radiative_eV": 1.22, "emission_width_at_300_K_eV": null}}, "bader_charges": {"method": "Bader's partition of r²SCAN's density in our DFT code, on VASP's structures and spins, in units of e. They are usually much smaller than formal charges.", "by_the_cell's_charge": {"+1": {"guest": 1.49, "atom_that_it_replaces": 2.53, "nearest_neighbours": [{"element": "O", "count": 6, "mean_charge": -1.08, "in_the_perfect_crystal": -1.31}]}, "0": {"guest": 1.35, "atom_that_it_replaces": 2.53, "nearest_neighbours": [{"element": "O", "count": 6, "mean_charge": -1.13, "in_the_perfect_crystal": -1.31}]}, "−1": {"guest": 1.18, "atom_that_it_replaces": 2.53, "nearest_neighbours": [{"element": "O", "count": 6, "mean_charge": -1.19, "in_the_perfect_crystal": -1.31}]}, "−2": {"guest": 0.95, "atom_that_it_replaces": 2.53, "nearest_neighbours": [{"element": "O", "count": 6, "mean_charge": -1.25, "in_the_perfect_crystal": -1.31}]}}}, "second_code": {"method": "Our DFT code repeated the stable states in r²SCAN as single points on VASP's structures and spins, with its own PAW files and its own energies of the elements. It then searched each for a lower electronic state, with the spin free and the atoms held. The structures, the band edges, any change in a larger supercell and any hydrogen-like estimate are taken from the first calculation, so those aren't checked.", "levels_above_valence_band": {"(+1/0)": {"VASP_eV": 1.27, "dft_eV": 1.31, "difference_as_percent_of_the_gap": 1.0}, "(0/−1)": {"VASP_eV": 1.9, "dft_eV": 1.91, "difference_as_percent_of_the_gap": 0.3}, "(−1/−2)": {"VASP_eV": 2.95, "dft_eV": 2.95, "difference_as_percent_of_the_gap": 0.0}}, "formation_energy_from_the_elements_in_mid_gap": {"VASP_eV": 6.33, "dft_eV": 6.38, "difference_as_percent": 0.8}, "search_by_charge": {"+1": "It found no state more than 0.05 eV lower.", "0": "It found no state more than 0.05 eV lower.", "−1": "It found no state more than 0.05 eV lower.", "−2": "It found no state more than 0.05 eV lower."}}, "g0w0": {"method": "Our DFT code ran G₀W₀ from r²SCAN, without spin–orbit coupling, on the host's own cell, with a k-mesh of 3×3×2, and on the defect's closed shells, with the supercell's 112 sites and one k-point. A closed shell's quasiparticle gives the level with the atoms held, and our own code corrects that for the cell's size, taking its charge as a point. VASP's energy of the relaxation that follows is added where an electron leaves, and subtracted where one arrives. A level that takes several electrons at once is the mean of its steps. These levels weren't converged in the cell's size or checked against measurements, and a d or f level can depend strongly on the functional from which G₀W₀ starts.", "host's_gap_eV": 3.85, "levels": {"(+1/0)": {"r²SCAN's_level_as_percent_of_HSE06's_gap": 39, "no_value_in_G₀W₀": "A run gave no result."}}}}, "HSE06": {"method": {"name": "HSE06 supercell at one k-point, with the atoms relaxed from where r²SCAN left them after a search in PBEsol, and corrected for its size, with r²SCAN's changes of energy in a larger supercell of 280 atoms", "program": "Our DFT code, after the semilocal runs in VASP 6.6.1, with our own scripts for the search, the relaxations and the size correction", "known_error": "As it's run here, against 33 measured levels of 4d and 5d metals on a site (21 in Si or Ge), this method was 0.12 eV off on average, or 10% of the gap (32% at worst), and mostly too high, where guessing mid-gap is 26% off. Any that it didn't find in the gap (6) count as at its edge. That passed our mark. The tests of the method as it's run here weren't blind: the calculation, and our rules for which values count, were refined after results on those cases had been seen, though nothing was fitted to them."}, "values": {"host_band_gap_eV": 3.31, "stable_charges": [1, 0, -1, -2], "transition_levels": [{"charges": "+1/0", "above_valence_band_eV": 0.98, "below_conduction_band_eV": 2.33}, {"charges": "0/-1", "above_valence_band_eV": 1.61, "below_conduction_band_eV": 1.7}, {"charges": "-1/-2", "above_valence_band_eV": 2.67, "below_conduction_band_eV": 0.64}], "capture_of_a_carrier": {"charge_before": 0, "captures": "electron", "zero_phonon_line_eV": 1.7, "relaxation_energy_eV": 1.09, "mean_phonon_energy_meV": 67, "huang_rhys_factor": 16.2, "classical_barrier_to_nonradiative_capture_eV": 0.09, "emission_peak_if_radiative_eV": null, "emission_width_at_300_K_eV": null}}}, "DD-RSH-CAM": {"method": {"name": "DD-RSH-CAM supercell at one k-point, with the atoms relaxed from where r²SCAN left them after a search in PBEsol, and corrected for its size, with r²SCAN's changes of energy in a larger supercell of 280 atoms", "program": "Our DFT code, after the semilocal runs in VASP 6.6.1, with our own scripts for the search, the relaxations and the size correction", "known_error": "As it's run here, against 31 measured levels of 4d and 5d metals on a site (21 in Si or Ge), this method was 0.17 eV off on average, or 13% of the gap (32% at worst), and mostly too high, where guessing mid-gap is 25% off. Any that it didn't find in the gap (6) count as at its edge. That passed our mark. It gave no value for 2 more. The tests of the method as it's run here weren't blind: the calculation, and our rules for which values count, were refined after results on those cases had been seen, though nothing was fitted to them."}, "values": {"host_band_gap_eV": 4.78, "stable_charges": [1, 0, -1, -2, -3], "transition_levels": [{"charges": "+1/0", "above_valence_band_eV": 1.73, "below_conduction_band_eV": 3.05}, {"charges": "0/-1", "above_valence_band_eV": 2.25, "below_conduction_band_eV": 2.53}, {"charges": "-1/-2", "above_valence_band_eV": 3.57, "below_conduction_band_eV": 1.21}, {"charges": "-2/-3", "above_valence_band_eV": 4.72, "below_conduction_band_eV": 0.06}], "capture_of_a_carrier": {"charge_before": 0, "captures": "electron", "zero_phonon_line_eV": 2.53, "relaxation_energy_eV": 1.12, "mean_phonon_energy_meV": 68, "huang_rhys_factor": 16.6, "classical_barrier_to_nonradiative_capture_eV": 0.44, "emission_peak_if_radiative_eV": 1.41, "emission_width_at_300_K_eV": 0.7}}}}, "formation_energy_from_the_elements_in_mid_gap": {"about": "The guest comes from its element at 0 K, and any atom that it replaces returns to its own, so no compound limits their chemical potentials. The Fermi level is in the middle of HSE06's gap, and each method has its own lowest charge there. The elements have r²SCAN's structures and magnetic orders in each method, but for weak moments and moves worth under 0.05 eV, and any change that r²SCAN found in a larger supercell is added in each. Unless it's noted otherwise, the r²SCAN and rev-vdW-DF2 values are VASP's, shifted by our DFT code's difference from it on single points in r²SCAN. The HSE06 value comes from the same code and supercells as its levels, with no dispersion forces. The rev-vdW-DF2 value comes from single points in VASP on r²SCAN's structures and spins, at each charge within 0.5 eV of the lowest in r²SCAN. HSE06's and rev-vdW-DF2's formation energies haven't been checked against measurements. The charge in mid-gap is 0 in r²SCAN, −1 in HSE06, 0 in rev-vdW-DF2.", "r²SCAN": {"program": "VASP, shifted towards our DFT code", "charge": 0, "energy_eV": 6.38}, "HSE06": {"program": "our DFT code", "charge": -1, "energy_eV": 7.12, "by_charge_with_fermi_level_at_valence_band_top_eV": {"+1": 6.19, "0": 7.17, "−1": 8.78, "−2": 11.45}}, "rev-vdW-DF2": {"program": "VASP, shifted towards our DFT code", "charge": 0, "energy_eV": 5.93}, "agreement": {"on_the_sign": "they agree", "spread_eV": 1.19, "spread_as_percent_of_the_mean_size": 18}}, "explaining_quantities": {"about": "These are for the first supercell, and the charges that came out stable, except those whose energy is only an estimate. Each functional relaxes from the last one's structure, and stops once it's predicted to gain under 8 meV more (16 in r²SCAN, after its first step), so distances may be a few hundredths of an Å off its own minimum, or still the last one's. One k-point can split bonds that should be equal, by as much as 6% for a soft centre in a narrow gap, and so a splitting of that size doesn't show a real distortion. A guest's move off its site may be false too. Orbitals are Kohn–Sham ones at the supercell's one k-point, which misses the band edges, and count from that functional's own valence-band top with no correction for the cell's charge, so they aren't transition levels. The nearest atoms needn't all be bonded.", "host_band_edges_on_r²SCAN's_structure_with_the_mean_potentials_aligned": {"r²SCAN": {"valence_band_top_eV": 0.0, "conduction_band_bottom_eV": 2.01}, "HSE06": {"valence_band_top_eV": -0.96, "conduction_band_bottom_eV": 2.31}}, "host_static_permittivity_in_r²SCAN_principal_values": [10.9, 10.9, 10.9], "r²SCAN": {"moments_and_shares": "within VASP's atomic spheres", "nearest_atoms_of_the_replaced_atom_Å": {"O": [2.04, 2.04, 2.08, 2.08, 2.11, 2.11]}, "by_charge": {"+1": {"nearest_atoms_Å": {"O": [2.03, 2.03, 2.04, 2.05, 2.06, 2.06]}, "guest_off_its_site_Å": 0.06, "largest_move_of_a_host_atom_Å": 0.05, "the_cell's_moment_μB": 0, "highest_filled_orbital": {"eV": -0.07, "percent_on_the_guest": 0}, "lowest_empty_orbital": {"eV": 0.61, "percent_on_the_guest": 33}}, "0": {"nearest_atoms_Å": {"O": [2.03, 2.03, 2.08, 2.08, 2.22, 2.22]}, "guest_off_its_site_Å": 0.04, "largest_move_of_a_host_atom_Å": 0.15, "the_cell's_moment_μB": 1, "moment_on_the_guest_μB": 0.29, "highest_filled_orbital": {"eV": 0.32, "percent_on_the_guest": 27}, "lowest_empty_orbital": {"eV": 1.0, "percent_on_the_guest": 37}}, "-1": {"nearest_atoms_Å": {"O": [2.15, 2.15, 2.18, 2.18, 2.22, 2.22]}, "guest_off_its_site_Å": 0.01, "largest_move_of_a_host_atom_Å": 0.12, "the_cell's_moment_μB": 2, "moment_on_the_guest_μB": 0.71, "highest_filled_orbital": {"eV": 0.7, "percent_on_the_guest": 33}, "lowest_empty_orbital": {"eV": 1.75, "percent_on_the_guest": 43}}, "-2": {"nearest_atoms_Å": {"O": [2.15, 2.16, 2.25, 2.25, 2.42, 2.42]}, "guest_off_its_site_Å": 0.04, "largest_move_of_a_host_atom_Å": 0.35, "the_cell's_moment_μB": 1, "moment_on_the_guest_μB": 0.44, "highest_filled_orbital": {"eV": 1.5, "percent_on_the_guest": 45}, "lowest_empty_orbital": {"eV": 2.32, "percent_on_the_guest": 51}}}}, "HSE06": {"moments_and_shares": "Hirshfeld's and Voronoi's, in our DFT code", "nearest_atoms_of_the_replaced_atom_Å": {"O": [2.03, 2.03, 2.07, 2.07, 2.1, 2.1]}, "by_charge": {"+1": {"nearest_atoms_Å": {"O": [2.0, 2.0, 2.02, 2.03]}, "guest_off_its_site_Å": 0.05, "largest_move_of_a_host_atom_Å": 0.08, "the_cell's_moment_μB": 0, "highest_filled_orbital": {"eV": -0.06, "percent_on_the_guest": 0}, "lowest_empty_orbital": {"eV": 1.93, "percent_on_the_guest": 31}}, "0": {"nearest_atoms_Å": {"O": [1.99, 1.99, 2.04, 2.04, 2.2, 2.19]}, "guest_off_its_site_Å": 0.04, "largest_move_of_a_host_atom_Å": 0.13, "the_cell's_moment_μB": 1, "moment_on_the_guest_μB": 0.31, "highest_filled_orbital": {"eV": 0.42, "percent_on_the_guest": 22}, "lowest_empty_orbital": {"eV": 2.4, "percent_on_the_guest": 31}}, "-1": {"nearest_atoms_Å": {"O": [2.12, 2.12, 2.15, 2.15, 2.2, 2.2]}, "guest_off_its_site_Å": 0.0, "largest_move_of_a_host_atom_Å": 0.11, "the_cell's_moment_μB": 2, "moment_on_the_guest_μB": 0.78, "highest_filled_orbital": {"eV": 0.77, "percent_on_the_guest": 26}, "lowest_empty_orbital": {"eV": 3.13, "percent_on_the_guest": 40}}, "-2": {"nearest_atoms_Å": {"O": [2.13, 2.14, 2.23, 2.23, 2.41, 2.41]}, "guest_off_its_site_Å": 0.04, "largest_move_of_a_host_atom_Å": 0.35, "the_cell's_moment_μB": 1, "moment_on_the_guest_μB": 0.49, "highest_filled_orbital": {"eV": 1.57, "percent_on_the_guest": 33}, "lowest_empty_orbital": {"eV": 3.84, "percent_on_the_guest": 49}}}}, "DD-RSH-CAM": {"moments_and_shares": "Hirshfeld's and Voronoi's, in our DFT code", "nearest_atoms_of_the_replaced_atom_Å": {"O": [2.01, 2.02, 2.06, 2.06, 2.09, 2.09]}, "by_charge": {"+1": {"nearest_atoms_Å": {"O": [1.99, 2.01, 2.01]}, "guest_off_its_site_Å": 0.05, "largest_move_of_a_host_atom_Å": 0.09, "the_cell's_moment_μB": 0, "highest_filled_orbital": {"eV": -0.05, "percent_on_the_guest": 0}, "lowest_empty_orbital": {"eV": 3.54, "percent_on_the_guest": 32}}, "0": {"nearest_atoms_Å": {"O": [2.04, 2.04, 2.2, 2.2]}, "guest_off_its_site_Å": 0.03, "largest_move_of_a_host_atom_Å": 0.15, "the_cell's_moment_μB": 1, "moment_on_the_guest_μB": 0.28, "highest_filled_orbital": {"eV": 0.34, "percent_on_the_guest": 19}, "lowest_empty_orbital": {"eV": 3.91, "percent_on_the_guest": 37}}, "-1": {"nearest_atoms_Å": {"O": [2.11, 2.11, 2.14, 2.14, 2.2, 2.2]}, "guest_off_its_site_Å": 0.0, "largest_move_of_a_host_atom_Å": 0.12, "the_cell's_moment_μB": 2, "moment_on_the_guest_μB": 0.8, "highest_filled_orbital": {"eV": 0.63, "percent_on_the_guest": 21}, "lowest_empty_orbital": {"eV": 4.93, "percent_on_the_guest": 42}}, "-2": {"nearest_atoms_Å": {"O": [2.12, 2.13, 2.23, 2.23, 2.41, 2.41]}, "guest_off_its_site_Å": 0.04, "largest_move_of_a_host_atom_Å": 0.36, "the_cell's_moment_μB": 1, "moment_on_the_guest_μB": 0.54, "highest_filled_orbital": {"eV": 1.67, "percent_on_the_guest": 28}, "lowest_empty_orbital": {"eV": 5.66, "percent_on_the_guest": 0}}, "-3": {"nearest_atoms_Å": {"O": [2.31, 2.31, 2.38, 2.38, 2.49, 2.5]}, "guest_off_its_site_Å": 0.18, "largest_move_of_a_host_atom_Å": 0.42, "the_cell's_moment_μB": 0, "highest_filled_orbital": {"eV": 2.39, "percent_on_the_guest": 42}, "lowest_empty_orbital": {"eV": 5.71, "percent_on_the_guest": 0}}}}}, "structure": {"host": {"relaxed_in": "r²SCAN", "relaxed_by": "our DFT code", "cell": {"a": 6.133, "c": 8.615}, "sites": [["Zn", "4a", 0, 0.225, 0], ["Zn", "4c", 0.2538, 0.2538, 0.375], ["Sn", "4b", 0.5, 0.2339, 0], ["O", "8d", 0.0103, 0.2554, 0.7561], ["O", "8d", 0.2574, 0.4776, 0.9901]], "starting_structure": "a calculated one from the Alexandria database"}, "defect_in_r²SCAN": {"supercell_vectors_Å": [[6.133, 6.133, -8.615], [6.133, -6.133, -8.615], [-6.133, 6.133, -8.615]], "the_16_nearest_atoms_from_the_guest_by_charge_Å": {"+1": [["O", 1.47, -1.4, 0.06], ["O", -1.46, -1.4, -0.06], ["O", -0.13, 0.05, -2.04], ["O", 0.14, 0.05, 2.04], ["O", -1.49, 1.43, -0.07], ["O", 1.49, 1.42, 0.08], ["Zn", -3.07, -0.12, 0.01], ["Zn", 3.08, -0.12, 0.01], ["Zn", -1.68, -1.5, -2.15], ["Zn", 1.68, -1.5, 2.16], ["Sn", -1.63, 1.57, -2.15], ["Sn", 1.65, 1.57, 2.16], ["Zn", -1.49, -3.05, 1.08], ["Zn", 1.5, -3.05, -1.07], ["Zn", 1.53, 0.07, -3.22], ["Zn", -1.53, 0.07, 3.23]], "0": [["O", -1.47, -1.39, -0.07], ["O", 1.47, -1.39, 0.07], ["O", 1.49, 1.45, 0.09], ["O", -1.49, 1.45, -0.09], ["O", -0.18, 0.08, -2.21], ["O", 0.18, 0.08, 2.21], ["Zn", -3.05, -0.09, 0.0], ["Zn", 3.05, -0.09, 0.01], ["Zn", 1.65, -1.45, 2.17], ["Zn", -1.65, -1.45, -2.16], ["Sn", -1.62, 1.58, -2.17], ["Sn", 1.62, 1.58, 2.17], ["Zn", 1.49, -3.01, -1.07], ["Zn", -1.49, -3.01, 1.07], ["Zn", 1.51, 0.09, -3.24], ["Zn", -1.51, 0.09, 3.24]], "-1": [["O", 1.58, -1.46, 0.09], ["O", -1.58, -1.46, -0.09], ["O", 0.18, 0.11, 2.17], ["O", -0.18, 0.11, -2.17], ["O", -1.6, 1.54, -0.09], ["O", 1.6, 1.54, 0.09], ["Zn", -3.02, -0.06, 0.01], ["Zn", 3.02, -0.06, -0.01], ["Zn", 1.65, -1.43, 2.13], ["Zn", -1.65, -1.43, -2.13], ["Sn", -1.63, 1.61, -2.14], ["Sn", 1.63, 1.61, 2.14], ["Zn", -1.5, -2.99, 1.08], ["Zn", 1.5, -3.0, -1.07], ["Zn", -1.49, 0.12, 3.21], ["Zn", 1.49, 0.12, -3.21]], "-2": [["O", -1.6, -1.44, -0.11], ["O", 1.6, -1.45, 0.12], ["O", 1.6, 1.57, 0.11], ["O", -1.6, 1.57, -0.11], ["O", -0.24, 0.16, -2.4], ["O", 0.24, 0.16, 2.4], ["Zn", 2.99, -0.02, 0.0], ["Zn", -2.99, -0.02, 0.0], ["Zn", -1.61, -1.36, -2.15], ["Zn", 1.61, -1.36, 2.15], ["Sn", 1.61, 1.63, 2.16], ["Sn", -1.61, 1.63, -2.15], ["Zn", -1.5, -2.94, 1.07], ["Zn", 1.5, -2.94, -1.07], ["Zn", -1.48, 0.16, 3.24], ["Zn", 1.48, 0.17, -3.24]]}}}, "notes": {"on all the methods": ["Charges from +1 to −3 were calculated, in a supercell of 112 atoms whose images lie 12.2 Å apart. There, at one mean-value k-point, away from Γ, VASP relaxed 61 defect structures with PBEsol, and then, with r²SCAN, the best at each charge that the defect held. A relaxation stops, often at its first step in the second functional, once it is predicted to gain under 4 meV more in the first or 8 meV in the second (16 after its first step), and that gain is counted. One that runs out of steps may have up to 50 meV left. The size correction (after Kumagai and Oba) uses a static permittivity of 10.9. Of the structures in PBEsol, 24 began from random distortions, at charges of +1, 0, −1 and −2. Where PBEsol left other forms near the best there, the lowest few were relaxed in r²SCAN too. That stage found no clearly lower state that is counted.", "Only the nearest neighbours are listed, so longer bonds may be left out.", "Every value leaves out spin–orbit coupling, which in r²SCAN hardly changes the host's gap.", "The host was relaxed with its symmetry kept. On a coarser k-mesh that both codes took, VASP's gap with the supercell's PAW files differs from our DFT code's in HSE06 by −0.052 eV (−1.6%), and in DD-RSH-CAM by −0.070 eV (−1.5%). The conduction-band bottom is set by our DFT code's gap, so depths below it from VASP's cells would change by as much against VASP's own.", "DD-RSH-CAM's share of exact exchange comes from the electronic permittivity in r²SCAN, and wasn't made self-consistent. Fitted to the screening in the random-phase approximation on r²SCAN's bands, its inverse range is 1.46 Å⁻¹.", "The search can still miss a lower structure. In 91 settled defects of a random sample, twelve further random starting structures at each charge that they held lowered the least energy at some Fermi level by over 0.1 eV in 11, in r²SCAN's first supercell. The median of those falls was 0.4 eV (17% of the gap), and the largest 1.9 eV. Counting unstable charges too, 27 of 424 states fell by over 0.1 eV. This record's values include no such further random structures.", "To scale any error here, 0.1 eV is 3.1% of this crystal's gap in HSE06. The tests and other runs of ours that the methods' notes cite mostly used earlier builds of the programs."], "on r²SCAN": ["Aligned by the mean electrostatic potential, HSE06's valence-band top lies 0.96 eV below r²SCAN's, and its conduction-band bottom 0.30 eV above r²SCAN's, whose gap is 2.01 eV with the supercell's settings. Unless it is said below, a deep level stays put while those edges move, so its depth changes by that edge's shift.", "With r²SCAN, VASP also relaxed the states that are stable or nearly so in a larger supercell, of 280 atoms whose images lie 16.2 Å apart, and corrected them likewise. That changed their energies by +0.01 eV at +1, +0.02 eV at 0, 0.00 eV at −1 and −0.06 eV at −2. The results include those changes, while the structures and the relaxation that follows a capture are the first cell's. Any other charge takes the change of the nearest one that was repeated. Counting from the valence-band top, the first cell alone gave (+1/0) at 1.26 eV; (0/−1) at 1.92 eV; (−1/−2) at 3.01 eV.", "At a charge of −2, with one unpaired electron and 45% of the atoms' spin on one Ag, it has 6 O at 2.15 to 2.42 Å, where Sn had 6 O at 2.03 to 2.11 Å. At a charge of −1, with two unpaired electrons and 37% of the atoms' spin on one Ag, it has 6 O at 2.15 to 2.22 Å, where Sn had 6 O at 2.03 to 2.11 Å. At a charge of 0, with one unpaired electron and 75% of the atoms' spin on one Ag and two O, it has 6 O at 2.03 to 2.22 Å, where Sn had 6 O at 2.03 to 2.11 Å. At a charge of +1, it has 6 O at 2.03 to 2.06 Å, where Sn had 6 O at 2.03 to 2.11 Å.", "These energies put the crystal 7 meV per atom above its competing phases of other formulas, which is within the functional's error, so it is taken as level with them, which narrows the chemical potentials' range or fixes them.", "At a charge of −1 the defect can capture a hole from the valence-band top, which frees 1.90 eV. The atoms then move, by 1.6 amu^½ Å in mass-weighted distance, and give 0.68 eV to phonons, so the emission peaks at 1.22 eV. Of that relaxation, 0.27 eV is the correction for the cell's size, mostly for the ions' polarisation beyond it. The motion and its forces are only those within the cell. The two states' parabolas cross 0.55 eV up, which is the classical barrier to capture without light. Any error in HSE06's gap passes into these energies. With the atoms held, the captured hole's level lies near its band as the supercell's own run has that, which needn't be at the edge from which these energies count. So it may be mixed with that band's states, which would weaken the forces, and the phonons' energy, the Huang–Rhys factor and any emission's width aren't settled. This isn't the light of a transition within Ag's own d or f shells, which wasn't calculated. The hole is taken from its band's edge, though by this method it first traps itself in this crystal, by 0.42 eV, which would lower the zero-phonon line by as much. In our tests of an earlier version of this method in GaN, emission peaks were 0.15 to 0.9 eV too low, or 4 to 26% of its gap.", "At a charge of +1 at least one starting structure didn't settle, or moved atoms too far out for this cell, and is left out. Where Ag has a partly filled d or f shell, its levels are less sure, since r²SCAN misplaces such a shell.", "O₂ is taken as no richer than at 1000 K and 1 bar, and all else is at 0 K.", "The size correction reaches 1.7 eV in the first supercell, so the energy at a charge of −3 is less sure. HSE06 often makes so wide a gap too narrow, by a few tenths of an eV or, in the widest, by over 2 eV, so levels may lie further from one edge or both than is given, and one just inside the true gap may be missed. The edges' error also passes into the formation energies of charged states, and of those with a shallow or localised carrier.", "The chemical potentials rest on energies at 0 K in r²SCAN, by our DFT code, of the elements, the host and any competing phases, each relaxed within its symmetry and searched for lower magnetic states in small cells. Those phases were picked from lists of known and predicted crystals by earlier calculations and learned potentials' estimates, so one may have been missed. Unmeasured cells that seem to be only the host with a little of the guest weren't counted."], "on HSE06": ["Our DFT code then relaxed the perfect cell and five of the defect's structures in HSE06, on the same lattice. The perfect cell's atoms moved by up to 0.02 Å, which gained 0.13 eV, and the defect's structures were given the same moves beforehand. The valence-band top and the gap of 3.31 eV are HSE06's by our DFT code for the crystal's own cell, whose atoms were relaxed likewise, but on a k-mesh and with its symmetry kept. That widened the gap by 0.04 eV.", "At each structure's end our DFT code searched for a lower electronic state, with the net spin free. The atoms were held in that search, so it can miss a state that is lower only once they have moved. For the states that count it found none more than 0.03 eV lower.", "With r²SCAN, VASP also relaxed the states that are stable or nearly so in a larger supercell, of 280 atoms whose images lie 16.2 Å apart, and corrected them likewise. That changed their energies by +0.01 eV at +1, +0.02 eV at 0, 0.00 eV at −1 and −0.06 eV at −2. HSE06 wasn't run in that cell, and its energies at those charges are given the same changes. Any other charge takes the change of the nearest one that was repeated.", "As the Fermi level rises through the gap, the defect's charge goes from +1 to 0, then −1, then −2. (+1/0) lies 0.98 eV above the valence-band top and 2.33 eV below the conduction-band bottom. (0/−1) lies 1.61 eV above the valence-band top and 1.70 eV below the conduction-band bottom. (−1/−2) lies 2.67 eV above the valence-band top and 0.64 eV below the conduction-band bottom.", "Counting from the valence-band top, the study from r²SCAN's energies, in HSE06's gap of 3.27 eV on r²SCAN's structure, has (+1/0) at 1.27 eV; (0/−1) at 1.90 eV; (−1/−2) at 2.95 eV.", "At a charge of −2, with one unpaired electron and 48% of the atoms' spin on one Ag, it has 6 O at 2.13 to 2.41 Å, where Sn had 6 O at 2.02 to 2.10 Å. At a charge of −1, with two unpaired electrons and 38% of the atoms' spin on one Ag, it has 6 O at 2.12 to 2.20 Å, where Sn had 6 O at 2.02 to 2.10 Å. At a charge of 0, with one unpaired electron and 78% of the atoms' spin on one Ag and two O, it has 6 O at 1.99 to 2.20 Å, where Sn had 6 O at 2.02 to 2.10 Å.", "The defect's own relaxation in HSE06 gained 0.09 eV at +1, 0.03 eV at 0, 0.02 eV at −1, 0.02 eV at −2 and 0.02 eV at −3.", "At a charge of 0 the defect can capture an electron from the conduction-band bottom, which frees 1.70 eV. The atoms then move, by 1.8 amu^½ Å in mass-weighted distance, and give 1.09 eV to phonons, so the emission peaks at 0.62 eV. Of that relaxation, 0.29 eV is the correction for the cell's size, mostly for the ions' polarisation beyond it. The motion and its forces are only those within the cell. By the forces that set off that motion, the phonons' mean energy is 67 meV, and so the Huang–Rhys factor is 16. That makes the band 0.64 eV wide at half its height in the cold, and 0.68 eV at 300 K. The two states' parabolas cross 0.09 eV up, which is the classical barrier to capture without light. Any error in HSE06's gap passes into these energies. Stiff modes rule the phonons' mean energy, so the Huang–Rhys factor is a lower bound. This isn't the light of a transition within Ag's own d or f shells, which wasn't calculated. By these energies so much of what the capture frees goes to phonons that it would hardly give light, so its peak and width are only for information. This hybrid's light, as it's calculated here, wasn't checked against measurement.", "At a charge of +1 at least one starting structure didn't settle, or moved atoms too far out for this cell, and is left out. Where Ag has a partly filled d or f shell, its levels are less sure, since its starting structures and spins come from semilocal functionals, and a hybrid too can misplace such a shell.", "HSE06 often makes so wide a gap too narrow, by a few tenths of an eV or, in the widest, by over 2 eV, so levels may lie further from one edge or both than is given, and one just inside the true gap may be missed."], "on DD-RSH-CAM": ["Our DFT code then relaxed the perfect cell and five of the defect's structures in DD-RSH-CAM, on the same lattice. The perfect cell's atoms moved by up to 0.04 Å, which gained 0.55 eV, and the defect's structures were given the same moves beforehand. The valence-band top and the gap of 4.78 eV are DD-RSH-CAM's by our DFT code for the crystal's own cell, whose atoms were relaxed likewise, but on a k-mesh and with its symmetry kept. That widened the gap by 0.08 eV. DD-RSH-CAM's share of exact exchange falls from 100% at short range to 24% at long range, which is the inverse of the crystal's electronic permittivity, and is half way between at 0.3 Å.", "At each structure's end our DFT code searched for a lower electronic state, with the net spin free. The atoms were held in that search, so it can miss a state that is lower only once they have moved. For the states that count it found none more than 0.03 eV lower.", "With r²SCAN, VASP also relaxed the states that are stable or nearly so in a larger supercell, of 280 atoms whose images lie 16.2 Å apart, and corrected them likewise. That changed their energies by +0.01 eV at +1, +0.02 eV at 0, 0.00 eV at −1 and −0.06 eV at −2. DD-RSH-CAM wasn't run in that cell, and its energies at those charges are given the same changes. Any other charge takes the change of the nearest one that was repeated.", "As the Fermi level rises through the gap, the defect's charge goes from +1 to 0, then −1, then −2, then −3. (+1/0) lies 1.73 eV above the valence-band top and 3.05 eV below the conduction-band bottom. (0/−1) lies 2.25 eV above the valence-band top and 2.53 eV below the conduction-band bottom. (−1/−2) lies 3.57 eV above the valence-band top and 1.21 eV below the conduction-band bottom. (−2/−3) lies 4.72 eV above the valence-band top and 0.06 eV below the conduction-band bottom.", "Counting from the valence-band top, the study from r²SCAN's energies, in HSE06's gap of 3.3 eV, has (+1/0) at 1.27 eV; (0/−1) at 1.90 eV; (−1/−2) at 2.95 eV. That puts (+1/0) 2.00 eV, (0/−1) 1.37 eV and (−1/−2) 0.32 eV below HSE06's conduction-band bottom.", "At a charge of −3, it has 6 O at 2.31 to 2.50 Å, where Sn had 6 O at 2.01 to 2.09 Å. At a charge of −2, with one unpaired electron and 51% of the atoms' spin on one Ag, it has 6 O at 2.12 to 2.41 Å, where Sn had 6 O at 2.01 to 2.09 Å. At a charge of −1, with two unpaired electrons and 39% of the atoms' spin on one Ag, it has 6 O at 2.11 to 2.20 Å, where Sn had 6 O at 2.01 to 2.09 Å.", "The defect's own relaxation in DD-RSH-CAM gained 0.15 eV at +1, 0.05 eV at 0, 0.03 eV at −1, 0.03 eV at −2 and 0.03 eV at −3.", "At a charge of 0 the defect can capture an electron from the conduction-band bottom, which frees 2.53 eV. The atoms then move, by 1.9 amu^½ Å in mass-weighted distance, and give 1.12 eV to phonons, so the emission peaks at 1.41 eV. Of that relaxation, 0.29 eV is the correction for the cell's size, mostly for the ions' polarisation beyond it. The motion and its forces are only those within the cell. By the forces that set off that motion, the phonons' mean energy is 68 meV, and so the Huang–Rhys factor is 17. That makes the band 0.65 eV wide at half its height in the cold, and 0.70 eV at 300 K. The two states' parabolas cross 0.44 eV up, which is the classical barrier to capture without light. Any error in DD-RSH-CAM's gap passes into these energies. Stiff modes rule the phonons' mean energy, so the Huang–Rhys factor is a lower bound. This isn't the light of a transition within Ag's own d or f shells, which wasn't calculated. This hybrid's light, as it's calculated here, wasn't checked against measurement.", "At a charge of +1 at least one starting structure didn't settle, or moved atoms too far out for this cell, and is left out. Where Ag has a partly filled d or f shell, its levels are less sure, since its starting structures and spins come from semilocal functionals, and a hybrid too can misplace such a shell. That near the conduction-band bottom, and at so high a charge, (−2/−3) may not lie in the gap at all, given the error of the correction for the cell's size.", "In our tests on oxides of Zn, Cd or main-group metals, DD-RSH-CAM's gap was usually wider than the measured one, in nine of them by 0.7 eV on average. So this gap may be too wide, and levels may lie nearer one edge or both than is given."]}, "run_times": ["HSE06 single point, with a search for lower states, in our DFT code (112 atoms): 18 s on one H100.", "HSE06 relaxation, with a search for lower states, in our DFT code (112 atoms): 21 s on one H200.", "HSE06 band edges of the host in our DFT code (28 atoms): 30 s on 16 vCPUs (AMD EPYC).", "HSE06 relaxation of the host's own cell in our DFT code (28 atoms): 87 s on 8 vCPUs (AMD EPYC).", "HSE06 band edges of the host in our DFT code (28 atoms): 61 s on 8 vCPUs (AMD EPYC).", "HSE06 relaxation, with a search for lower states, in our DFT code, 5 runs (112 atoms): 735 to 4,303 s each on 16 vCPUs (AMD EPYC, Intel Xeon).", "DD-RSH-CAM single point, with a search for lower states, in our DFT code, 2 runs (112 atoms): 419 to 680 s each on 16 vCPUs (AMD EPYC).", "DD-RSH-CAM relaxation, with a search for lower states, in our DFT code, 6 runs (112 atoms): 544 to 7,078 s each on 16 vCPUs (AMD EPYC, Intel Xeon).", "DD-RSH-CAM band edges of the host in our DFT code (28 atoms): 41 s on 16 vCPUs (AMD EPYC).", "DD-RSH-CAM relaxation of the host's own cell in our DFT code (28 atoms): 169 s on 8 vCPUs (Intel Xeon).", "DD-RSH-CAM band edges of the host in our DFT code (28 atoms): 123 s on 8 vCPUs (AMD EPYC).", "HSE06 single point, with a search for lower states, in our DFT code (112 atoms): 443 s on 16 vCPUs (AMD EPYC).", "HSE06 single point of a reference in our DFT code, 2 runs (1 to 2 atoms): 16 to 22 s each on 8 vCPUs (AMD EPYC).", "r²SCAN single point, with a search for lower states, in our DFT code, 5 runs (112 atoms): 61 to 101 s each on 16 vCPUs (AMD EPYC, Intel Xeon).", "r²SCAN single point of a reference in our DFT code, 2 runs (1 to 2 atoms): 3 to 4 s each on 8 vCPUs (AMD EPYC).", "G₀W₀ of the host in our DFT code (28 atoms): 31 s on 16 vCPUs (AMD EPYC).", "G₀W₀ of a doped supercell in our DFT code (112 atoms): 487 s on 16 vCPUs (Intel Xeon)."]}